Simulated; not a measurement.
{"formula": "V3O6(AsO4)", "space_group": "P-4m2", "property": "surface energy and band edges", "of": {"face": "(0 0 1)", "termination": "5 O, with V at 0.42 Å beneath it as cut"}, "method": {"name": "r²SCAN+rVV10 on a slab, with HSE06 for the band edges that are marked so", "program": "dft", "known_error": "In our tests on ten faces, ionisation energies were on average 0.4 eV off in HSE06 and 0.8 in r²SCAN, and up to 1.1 and 1.7 too low (MgO), and seven faces' affinities 0.3 and 0.4 eV off on average, and up to 0.9 and 1.2; the surface energy is untested."}, "notes": ["Layers, chains or molecules can stay where the learned potential left them, with forces under the limit, so the outer atoms' moves are unsure.", "The cut breaks no bond between nearest neighbours.", "The slab is bare and stoichiometric. A learned potential (PET-OMat) chose its cut and starting positions, from which r²SCAN+rVV10 relaxed it, with its middle held. A reconstruction may have been missed.", "The remaining notes are on the crystal's structure and ground state.", "The gap in r²SCAN+rVV10 is typically 20 to 30% too narrow, by our tests."], "structure": {"cell": {"a": 6.43, "c": 4.169}, "sites": [["V", "1a", 0, 0, 0], ["V", "2g", 0, 0.5, 0.1358], ["As", "1b", 0.5, 0.5, 0], ["O", "2g", 0, 0.5, 0.7573], ["O", "4j", 0.2169, 0, 0.7646], ["O", "4k", 0.2869, 0.5, 0.2358]], "relaxed_in": "r²SCAN+rVV10", "starting_structure": "a calculated one, made by putting other elements into a structure from the Materials Project or the Crystallography Open Database and relaxing it with the learned potential PET-OMat", "slab": {"atoms": 70, "thickness_A": 20.8, "surface_cell": {"a": 6.43, "b": 6.43, "gamma": 90.0}}}, "values": {"surface_energy_J_per_m2": 0.2, "cleavage_energy_meV_per_A2": 25.0, "ionisation_energy_eV": 7.94, "electron_affinity_eV": 6.09, "ionisation_energy_hse06_eV": 8.69, "electron_affinity_hse06_eV": 5.66, "gap_at_face_eV": 1.85, "tensile_surface_stress_averaged_over_directions_N_per_m": 0.5, "outer_atoms_move_out_from_slab_middle_A": {"O": 0.03}}, "ground_state": {"method": "r²SCAN+rVV10", "program": "dft", "energy_above_hull_meV_per_atom": 22, "magnetic_order": "none"}, "run_times": {"this_property": ["The learned potential PET-OMat, first guess at the structure, which DFT may not use (14 atoms): 10 s on 4 vCPUs (AMD EPYC).", "The learned potential PET-OMat, screening and relaxations of candidate slabs (at most 128 atoms, 13 faces): 10 min on 16 vCPUs (AMD EPYC).", "r²SCAN+rVV10 relaxation in a fixed cell (42 atoms, 9 k-points, cell with vacuum, 6 steps): 45 s on 4 vCPUs (Intel Xeon 6975P-C).", "r²SCAN+rVV10 relaxation in a fixed cell (70 atoms, 9 k-points, cell with vacuum, 4 steps): 16 s on 16 vCPUs (AMD EPYC).", "r²SCAN+rVV10 single point, 3 runs: from 16 s (14 atoms, 96 k-points) to 63 s (42 atoms, 16 k-points, cell with vacuum) on 4 vCPUs, summing to 95 s.", "r²SCAN+rVV10 single point (70 atoms, 16 k-points, cell with vacuum): 18 s on 16 vCPUs (AMD EPYC).", "r²SCAN+rVV10 single point with band energies (70 atoms, 16 k-points, bands at 10 k-points, cell with vacuum): 21 s on 16 vCPUs (AMD EPYC).", "r²SCAN+rVV10 single point with band energies (14 atoms, 54 k-points, bands at 1 k-point): 10 s on 4 vCPUs (AMD EPYC).", "HSE06 single point (14 atoms, 54 k-points): 12 s on 16 vCPUs (AMD EPYC).", "HSE06 single point (42 atoms, 4 k-points, cell with vacuum): 21 s on 16 vCPUs (AMD EPYC).", "Together these used 3.3 vCPU-hours."]}}